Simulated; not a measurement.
{"formula": "Pd2Sn4Sb", "space_group": "R-3m", "property": "optical response and colour of a metal", "method": {"name": "r²SCAN", "program": "dft", "known_error": "In our tests on 21 metals, its reflectance near 633 nm missed the measured one by 4 percentage points in the median, but by 19 to 28 in copper, TiN and AuAl₂, and in an earlier test by 38 in VN."}, "notes": ["The spectrum is that of independent particles, without local fields or spin–orbit coupling. The free electrons' damping isn't calculated, but taken as 0.1 eV. The transitions between bands are smeared by 0.1 eV, and their lifetimes, which would smooth peaks and dips, are left out.", "A reflectance is a flat surface's at normal incidence, and the colour is that of its mirror reflection in daylight. They and ε are means over polarisations. The film is free-standing and has that mean ε, and the sunlight is AM1.5G. The sphere is far smaller than the wavelength, and a value for a range is a mean over photon energy.", "The lowest plasmon is taken as the first energy at which ε₁ rises through zero with an ε₂ under 2, or under 5 if that zero is sharp. The strongest peak of energy loss can lie far higher. Over 8 eV ε₁ often grazes zero, so the plasmon can be many eV wide, and another zero could have counted. Its energy hasn't been tested against measurement."], "structure": {"cell": {"a": 4.524, "c": 28.577}, "sites": [["Pd", "6c", 0, 0, 0.1031], ["Sn", "6c", 0, 0, 0.1998], ["Sn", "6c", 0, 0, 0.3952], ["Sb", "3a", 0, 0, 0]], "relaxed_in": "r²SCAN", "starting_structure": "a calculated one from the Alexandria database"}, "values": {"unscreened_plasma_energy_of_free_electrons_eV": 6.34, "least_unscreened_plasma_energy_over_polarisations_eV": 6.14, "polarisation_of_plasmon_and_onset": "none, as they are those of the mean ε", "lowest_plasmon_eV": 13.39, "interband_onset_eV": null, "reflectance_percent": {"450 nm": 71, "550 nm": 75, "633 nm": 73, "650 nm": 73}, "permittivity_at_633_nm": {"ε1": -18, "ε2": 21}, "interband_ε2": {"0.5 eV": 101, "0.75 eV": 62, "1 eV": 40, "1.25 eV": 35, "1.5 eV": 29, "2 eV": 20, "3 eV": 8.0, "5 eV": 6.1}, "plasmonic_quality_−ε1/ε2_at_633_nm": 0.84, "colour_CIELAB": {"L*": 89, "a*": -1, "b*": 2, "C*": 2}, "sunlight_absorbed_by_an_opaque_piece_percent": 24, "daylight_through_a_10_nm_film_percent": 20, "width_of_hyperbolic_range_eV": 0.0, "absorption_of_a_small_sphere_in_water_um2_per_um3": {"400 to 700 nm": 14, "700 to 1350 nm": 3.0}, "mean_interband_ε2_from_800_to_2500_nm": 49}, "ground_state": {"method": "r²SCAN", "program": "dft", "energy_above_hull_meV_per_atom": 77, "magnetic_order": "none"}, "notes_on_the_results": {"notes": ["The free electrons' plasma energy is 6.34 eV (6.1 across c and 6.7 along c). With the transitions between bands, the lowest plasmon lies at 13.39 eV, where the mean ε₁ rises through zero and ε₂, with the free electrons' part, is 0.72.", "Up to 8 eV, the mean ε₂ of the transitions between bands has a local peak of 8.4 at 4.5 eV. It is already over 1 at 0.3 eV, the lowest energy that is looked at, so no onset is given. A clear window, in which it stays under 1 just above the plasmon, is looked for only where the plasmon lies under 5 eV.", "At 633 nm, by axis, ε is −14 + 23i across c and −25 + 18i along c. Depending on the polarisation, it reflects 69% across c and 81% along c, a contrast of 12 points.", "Between 0.5 and 5 eV, a small sphere of it in water absorbs with its most prominent peak at 3.92 eV, where its cross-section for each volume is 73 μm² per μm³ and ε is −4.3 + 5.1i for the polarisation that absorbs most. By 5 eV that cross-section has risen further, to 88. The sphere's plasmon needs ε₁ near −3.5 and a small ε₂."]}, "run_times": {"this_property": ["r²SCAN single point with independent-particle optics (7 atoms, 432 k-points, 113 bands, k·p interpolation between the k-points): 89 s on 4 vCPUs (AMD EPYC)."]}}